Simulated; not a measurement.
{"material": "amorphous Si₀.₉Al₀.₁O₀.₇₈N₀.₇₈ on 4H-SiC", "family": "amorphous insulators on GaN and silicon carbide", "design": {"channel": "4H-SiC", "host": "Si", "guest": "Al", "share": 0.1, "nitrogen": 0.5}, "what": "one cell of amorphous Si₀.₉Al₀.₁O₀.₇₈N₀.₇₈", "formula": "Al5N39O39Si45", "method": "Quenched from the melt with the learned potential PET-MAD, which also gave the vibrations, and relaxed with its cell in r²SCAN (our DFT code). The gap with vibrations is from one snapshot, so its difference from the gap at rest is noisy. A gap is at Γ. It passes over one filled level for every 20 anions, and up to as many empty ones that are spread over fewer than ten atoms. The optical permittivity is from r²SCAN in VASP.", "check_against_measurements": {"summary": "Barriers for holes were compared with 18 photoemission values from three groups, mostly of simple oxides on GaN. A change of insulator within one group's values was 0.63 eV off, against 1.03 eV for predicting no change, but among the metal oxides alone it was hardly better than predicting no change. Barriers for electrons failed the same check (1.6 eV off, no better than no change), and oxynitrides, the interface's own dipole and the other properties are unchecked.", "properties": {"barrier for holes": {"bar": "missed, with an error in a change of 0.63 eV, where 0.5 was allowed and predicting no change gives 1.03", "least_change_taken_as_resolved": "0.65 eV"}}, "failed": {"barrier for electrons": "an error in a change of 1.63 eV, against a bar of 0.50 and 1.60 for predicting no change"}}, "known_limit": "Against 12 measured cases on GaN and SiC, ten of this method's conduction edges were within about 0.8 eV, as often high as low. MgO's was about 3 eV too low, and that of an oxide of Al and Ti 1.5 eV too high. So a change in the barrier for electrons between insulators was no better than predicting none.", "caveats": ["By our own rule, a cell is partly crystallised if its cations' strongest Bragg peak is over half a perfect crystal's. Glassy ones have 0.15 to 0.4 of it, and some lie between.", "The hybrid's gaps of these glasses can miss those of real films by about 2 eV either way. Silica's is 9.9 eV against a measured 8.9 (Afanas'ev and Stesmans, 2000), and MgO's barriers on GaN are 2.3 eV for holes and 0.1 for electrons, against a measured 1.2 and 2.8 (Supardan and colleagues, 2019)."], "quench_ps": 13.8, "partly_crystallised": false, "density_g_cm3": 2.501, "optical_permittivity_zz": 2.919, "gap_ev": {"r2scan": 3.551, "hse06": 4.49, "dielectric_dependent_pbe0": 6.087, "dielectric_dependent_pbe0_with_vibrations": 6.066}, "cations": {"Al": {"anions_around": 4.0, "median_bond_angstrom": 1.859}, "Si": {"anions_around": 3.889, "median_bond_angstrom": 1.685}}, "largest_force_left_ev_angstrom": 0.053, "structure_from_learned_potential": {"lattice_angstrom": [[11.959, 0.0, 0.0], [0.0, 11.959, 0.0], [0.0, 0.0, 11.959]], "sites_fractional": [["Si", 0.8275, 0.1793, 0.9353], ["N", 0.3253, 0.1895, 0.8969], ["N", 0.773, 0.7812, 0.1552], ["Si", 0.259, 0.8411, 0.1115], ["N", 0.9451, 0.4763, 0.7008], ["Si", 0.5834, 0.4944, 0.3455], ["O", 0.1542, 0.6123, 0.7613], ["O", 0.7252, 0.7126, 0.51], ["N", 0.8343, 0.378, 0.18], ["O", 0.5606, 0.7978, 0.0961], ["O", 0.6611, 0.3366, 0.616], ["N", 0.5287, 0.682, 0.5329], ["N", 0.3906, 0.0857, 0.0843], ["N", 0.6264, 0.783, 0.7204], ["O", 0.0956, 0.5704, 0.5536], ["N", 0.2641, 0.1839, 0.6639], ["O", 0.7862, 0.2076, 0.0579], ["Si", 0.6999, 0.733, 0.8358], ["O", 0.9489, 0.2347, 0.9073], ["Si", 0.2023, 0.0648, 0.3664], ["Si", 0.4082, 0.0246, 0.2128], ["Si", 0.0624, 0.9084, 0.9546], ["O", 0.3634, 0.8982, 0.1842], ["Si", 0.3386, 0.4508, 0.6324], ["Si", 0.8244, 0.5422, 0.7511], ["Si", 0.721, 0.3123, 0.1154], ["Si", 0.4638, 0.7085, 0.085], ["Si", 0.8232, 0.507, 0.3958], ["Si", 0.5041, 0.3139, 0.2012], ["O", 0.9799, 0.1959, 0.1553], ["Si", 0.2024, 0.2598, 0.5502], ["Si", 0.9499, 0.3102, 0.4698], ["Si", 0.1948, 0.4008, 0.2094], ["Si", 0.0172, 0.4653, 0.5802], ["N", 0.6554, 0.3959, 0.016], ["N", 0.7216, 0.8495, 0.923], ["Si", 0.0867, 0.8932, 0.2906], ["N", 0.0531, 0.4095, 0.1771], ["Al", 0.4763, 0.1653, 0.4034], ["O", 0.5463, 0.4406, 0.2262], ["O", 0.5916, 0.4053, 0.8119], ["O", 0.0513, 0.0239, 0.8704], ["Si", 0.3227, 0.5706, 0.0383], ["N", 0.6528, 0.6565, 0.9501], ["Si", 0.0752, 0.4873, 0.0556], ["Si", 0.389, 0.6757, 0.5381], ["N", 0.2617, 0.4005, 0.7505], ["Si", 0.7, 0.3036, 0.4899], ["Si", 0.7008, 0.3721, 0.8828], ["Al", 0.5758, 0.9408, 0.6731], ["O", 0.4256, 0.2853, 0.3174], ["N", 0.1673, 0.9304, 0.4065], ["O", 0.5399, 0.1624, 0.928], ["O", 0.1986, 0.2582, 0.2054], ["Si", 0.6879, 0.775, 0.0365], ["Si", 0.7344, 0.6623, 0.2333], ["N", 0.9659, 0.8978, 0.0538], ["Si", 0.6144, 0.7244, 0.4266], ["Al", 0.6591, 0.1385, 0.2981], ["N", 0.6207, 0.6323, 0.3188], ["O", 0.9746, 0.2733, 0.3439], ["N", 0.3136, 0.5861, 0.6011], ["N", 0.6911, 0.5538, 0.6767], ["O", 0.4741, 0.4472, 0.6477], ["Si", 0.3566, 0.3991, 0.3936], ["N", 0.2059, 0.9142, 0.0006], ["O", 0.452, 0.0216, 0.7049], ["N", 0.6186, 0.2145, 0.4259], ["O", 0.0353, 0.8062, 0.8643], ["Si", 0.8543, 0.5191, 0.1564], ["Al", 0.9642, 0.4003, 0.8372], ["O", 0.1215, 0.2394, 0.8176], ["O", 0.3015, 0.5573, 0.9064], ["O", 0.2751, 0.9661, 0.5942], ["O", 0.1637, 0.8198, 0.206], ["O", 0.1722, 0.7782, 0.5917], ["Si", 0.6158, 0.9638, 0.3941], ["O", 0.6003, 0.8355, 0.3538], ["O", 0.9919, 0.7257, 0.6662], ["Si", 0.9354, 0.7775, 0.7759], ["O", 0.4368, 0.3053, 0.0824], ["Si", 0.6309, 0.1354, 0.8378], ["N", 0.7203, 0.5657, 0.131], ["N", 0.1396, 0.1396, 0.0255], ["Si", 0.6213, 0.538, 0.0316], ["O", 0.4707, 0.4761, 0.4193], ["O", 0.3445, 0.787, 0.4747], ["O", 0.1182, 0.056, 0.2519], ["Si", 0.1146, 0.6694, 0.6448], ["N", 0.5235, 0.0459, 0.3031], ["Si", 0.6455, 0.6816, 0.6223], ["O", 0.8302, 0.0478, 0.9202], ["N", 0.0848, 0.4576, 0.915], ["Si", 0.0676, 0.1537, 0.9073], ["N", 0.3073, 0.3576, 0.5224], ["N", 0.7013, 0.4374, 0.4121], ["Si", 0.9573, 0.3143, 0.2156], ["O", 0.4049, 0.1202, 0.5137], ["O", 0.1794, 0.1667, 0.4504], ["N", 0.9545, 0.8624, 0.2911], ["N", 0.2642, 0.4526, 0.3129], ["N", 0.4771, 0.5715, 0.0592], ["N", 0.6659, 0.0195, 0.7739], ["O", 0.865, 0.8958, 0.7582], ["O", 0.73, 0.0197, 0.3456], ["O", 0.9537, 0.5602, 0.0714], ["Si", 0.775, 0.9522, 0.8418], ["Si", 0.3531, 0.0733, 0.6264], ["N", 0.0671, 0.3256, 0.5567], ["Si", 0.6016, 0.4385, 0.681], ["Si", 0.198, 0.5053, 0.8333], ["O", 0.598, 0.9567, 0.5283], ["Al", 0.2663, 0.06, 0.991], ["N", 0.925, 0.4542, 0.4693], ["N", 0.7299, 0.2343, 0.8468], ["N", 0.3262, 0.7161, 0.0772], ["Si", 0.424, 0.195, 0.9988], ["O", 0.3217, 0.0796, 0.3069], ["N", 0.8304, 0.6796, 0.7978], ["Si", 0.2562, 0.2544, 0.7887], ["N", 0.6258, 0.2416, 0.1914], ["Si", 0.9032, 0.8526, 0.1639], ["Si", 0.1121, 0.1638, 0.1572], ["O", 0.83, 0.2573, 0.5046], ["N", 0.8164, 0.4462, 0.8598], ["Si", 0.2368, 0.8656, 0.5152], ["N", 0.8513, 0.5933, 0.2888], ["N", 0.217, 0.4972, 0.0975]]}, "structure_after_r2scan": {"lattice_angstrom": [[11.935, -0.003, -0.155], [-0.003, 11.822, 0.237], [-0.155, 0.237, 12.096]], "sites_fractional": [["Si", 0.8254, 0.1784, 0.9375], ["N", 0.323, 0.1874, 0.9014], ["N", 0.7706, 0.7832, 0.1488], ["Si", 0.2588, 0.8396, 0.1201], ["N", 0.9452, 0.474, 0.6999], ["Si", 0.5852, 0.4918, 0.3429], ["O", 0.1553, 0.6116, 0.7621], ["O", 0.7247, 0.7155, 0.5063], ["N", 0.8328, 0.3771, 0.1794], ["O", 0.5604, 0.7999, 0.0824], ["O", 0.6631, 0.3349, 0.6159], ["N", 0.5286, 0.679, 0.5265], ["N", 0.3878, 0.0869, 0.0932], ["N", 0.6263, 0.7821, 0.7139], ["O", 0.0918, 0.5775, 0.5568], ["N", 0.2634, 0.1813, 0.667], ["O", 0.788, 0.207, 0.058], ["Si", 0.7016, 0.7318, 0.8305], ["O", 0.947, 0.2358, 0.9064], ["Si", 0.1992, 0.0643, 0.3697], ["Si", 0.4059, 0.0239, 0.2223], ["Si", 0.0633, 0.9054, 0.9554], ["O", 0.364, 0.8952, 0.1936], ["Si", 0.3386, 0.4494, 0.6319], ["Si", 0.8256, 0.5418, 0.7481], ["Si", 0.721, 0.3096, 0.1139], ["Si", 0.463, 0.7094, 0.0819], ["Si", 0.826, 0.5081, 0.3923], ["Si", 0.5048, 0.3125, 0.2011], ["O", 0.9799, 0.1976, 0.16], ["Si", 0.2026, 0.2586, 0.5503], ["Si", 0.9519, 0.3108, 0.4721], ["Si", 0.1947, 0.4027, 0.2101], ["Si", 0.0175, 0.4666, 0.5818], ["N", 0.6556, 0.3967, 0.0132], ["N", 0.7248, 0.8469, 0.9152], ["Si", 0.0847, 0.8937, 0.2894], ["N", 0.0521, 0.4115, 0.1786], ["Al", 0.4806, 0.1652, 0.4072], ["O", 0.5477, 0.4396, 0.2254], ["O", 0.5911, 0.4062, 0.808], ["O", 0.0522, 0.0247, 0.8718], ["Si", 0.3212, 0.5711, 0.0388], ["N", 0.6506, 0.6551, 0.9437], ["Si", 0.0723, 0.4873, 0.0529], ["Si", 0.3889, 0.6762, 0.5358], ["N", 0.2629, 0.3995, 0.7514], ["Si", 0.7038, 0.3033, 0.4934], ["Si", 0.7, 0.3735, 0.8829], ["Al", 0.5772, 0.94, 0.6734], ["O", 0.4266, 0.2832, 0.3157], ["N", 0.159, 0.9288, 0.4084], ["O", 0.5379, 0.1556, 0.9327], ["O", 0.2002, 0.2589, 0.205], ["Si", 0.6874, 0.7728, 0.0281], ["Si", 0.7328, 0.6626, 0.2282], ["N", 0.965, 0.8929, 0.049], ["Si", 0.6138, 0.7218, 0.4213], ["Al", 0.6627, 0.1409, 0.3046], ["N", 0.621, 0.6329, 0.3146], ["O", 0.9711, 0.273, 0.3481], ["N", 0.3135, 0.5866, 0.6007], ["N", 0.6924, 0.5535, 0.6726], ["O", 0.4747, 0.4423, 0.642], ["Si", 0.3585, 0.3974, 0.3948], ["N", 0.205, 0.9141, 0.007], ["O", 0.4522, 0.0167, 0.7066], ["N", 0.6235, 0.2158, 0.4268], ["O", 0.0378, 0.8043, 0.8661], ["Si", 0.8525, 0.52, 0.1526], ["Al", 0.9641, 0.3956, 0.8378], ["O", 0.1194, 0.2387, 0.815], ["O", 0.3018, 0.5553, 0.9084], ["O", 0.2803, 0.9733, 0.5807], ["O", 0.1637, 0.8187, 0.2125], ["O", 0.1792, 0.7827, 0.6024], ["Si", 0.6155, 0.9626, 0.3981], ["O", 0.5962, 0.8376, 0.3519], ["O", 0.9928, 0.7342, 0.6673], ["Si", 0.9367, 0.7801, 0.7761], ["O", 0.4388, 0.3063, 0.0807], ["Si", 0.6255, 0.1343, 0.8402], ["N", 0.7166, 0.5676, 0.1282], ["N", 0.1362, 0.1419, 0.0274], ["Si", 0.6183, 0.5376, 0.0284], ["O", 0.4747, 0.472, 0.4164], ["O", 0.3409, 0.7897, 0.4725], ["O", 0.1193, 0.0553, 0.251], ["Si", 0.1127, 0.6734, 0.6477], ["N", 0.5229, 0.0485, 0.3101], ["Si", 0.6461, 0.6834, 0.6173], ["O", 0.8319, 0.0461, 0.9235], ["N", 0.0852, 0.4542, 0.9158], ["Si", 0.0657, 0.1543, 0.9077], ["N", 0.3059, 0.3592, 0.5229], ["N", 0.705, 0.4372, 0.4114], ["Si", 0.957, 0.3145, 0.219], ["O", 0.4119, 0.1384, 0.5229], ["O", 0.1792, 0.1671, 0.4502], ["N", 0.9516, 0.8637, 0.2852], ["N", 0.2665, 0.453, 0.3112], ["N", 0.4755, 0.572, 0.0571], ["N", 0.6657, 0.0232, 0.7732], ["O", 0.8669, 0.9012, 0.7584], ["O", 0.7312, 0.0187, 0.3542], ["O", 0.9497, 0.5597, 0.0646], ["Si", 0.7781, 0.9557, 0.84], ["Si", 0.3563, 0.0766, 0.6267], ["N", 0.0696, 0.3254, 0.5583], ["Si", 0.603, 0.4369, 0.677], ["Si", 0.199, 0.5013, 0.8347], ["O", 0.5947, 0.9548, 0.5294], ["Al", 0.2634, 0.0612, 0.9974], ["N", 0.9286, 0.4562, 0.4686], ["N", 0.7246, 0.234, 0.851], ["N", 0.325, 0.7156, 0.0821], ["Si", 0.4246, 0.1936, 0.0025], ["O", 0.3209, 0.0733, 0.3169], ["N", 0.8319, 0.6794, 0.7944], ["Si", 0.2548, 0.2515, 0.7888], ["N", 0.6266, 0.2387, 0.1905], ["Si", 0.9025, 0.8506, 0.1586], ["Si", 0.1117, 0.1665, 0.1564], ["O", 0.834, 0.2565, 0.5115], ["N", 0.8178, 0.444, 0.8576], ["Si", 0.2362, 0.867, 0.5155], ["N", 0.8525, 0.593, 0.282], ["N", 0.2138, 0.4997, 0.0972]]}, "run_times": ["r²SCAN and HSE06 on the channel's crystal in our DFT code (8 atoms): 8 s on 16 vCPUs (Intel Xeon).", "melt, quench and vibrations of the glass with PET-MAD, 6 runs (128 atoms): 2,176 to 3,354 s each on 4 vCPUs (AMD EPYC).", "r²SCAN relaxation of the glass in our DFT code, 6 runs (128 atoms): 141 to 323 s each on 16 vCPUs (Intel Xeon).", "levels of the glass in our DFT code, once with HSE06 and twice with dielectric-dependent PBE0, 6 runs (128 atoms): 265 to 355 s each on 16 vCPUs (Intel Xeon).", "melt and quench of the insulator on the channel with PET-MAD, 10 runs (303 atoms): 710 to 3,395 s each on 16 vCPUs (AMD EPYC, Intel Xeon).", "r²SCAN relaxation of the stack in our DFT code, 10 runs (399 atoms): 198 to 511 s each on 16 vCPUs (Intel Xeon)."]}